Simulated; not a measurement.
{"formula": "C9H13NOS2", "space_group": "P2_1/m", "property": "refractive index and optical absorption", "method": {"name": "r²SCAN+rVV10 by independent particles, moved to HSE06's gap, without excitons, local fields, phonons or spin–orbit coupling", "program": "dft", "known_error": "In our tests on three crystals of molecules or rare-gas atoms the refractive index was 6 to 9% too high, partly because their relaxed cells are denser than the measured ones."}, "notes": ["Local fields, which are strong in a molecule or a molecular ion, would lower the index most along its bonds, and can halve the birefringence, though they hardly changed a carbonate's.", "The onsets rest on HSE06's gap, which is too narrow in such crystals, and leave out excitons, which lower a real edge and so take back much of that error, or reverse it. In our two tests, that gap lay 0.3 and 0.4 eV above the measured edge of absorption.", "Coordinates of k are in the reciprocal axes of the conventional cell.", "The remaining notes are on the crystal's structure and ground state.", "In a crystal of molecules, the gap in r²SCAN+rVV10 was typically 35 to 45% narrower than by G₀W₀ in our tests."], "values": {"refractive_index_at_long_wavelengths": 1.79, "electronic_permittivity": 3.22, "refractive_index_at_589_nm": 1.84, "refractive_index_at_589_nm_by_polarisation": {"along b": 1.65, "at 16° from c": 1.84, "at 34° from a": 2.03}, "birefringence_at_long_wavelengths": 0.314, "birefringence_at_589_nm": 0.373, "abbe_number": 20, "onset_of_direct_absorption_at_1_per_μm_eV": 3.85, "onset_above_band_gap_eV": 0.08, "onset_of_direct_absorption_at_10_per_μm_eV": 3.91, "direct_absorption_at_589_nm_per_μm": 0, "efficiency_of_an_ideal_solar_cell_0.5_μm_thick_by_direct_absorption_percent": 0.2}, "structure": {"cell": {"a": 7.223, "b": 6.88, "c": 10.226, "beta": 108.2}, "sites": [["C", "2e", 0.0943, 0.25, 0.1901], ["C", "2e", 0.184, 0.25, 0.0754], ["C", "2e", 0.709, 0.25, 0.5038], ["C", "2e", 0.772, 0.25, 0.2354], ["C", "2e", 0.8089, 0.25, 0.0006], ["C", "4f", 0.1945, 0.5655, 0.6773], ["C", "4f", 0.3253, 0.5674, 0.5854], ["H", "2e", 0.6141, 0.25, 0.5687], ["H", "2e", 0.6217, 0.25, 0.1668], ["H", "2e", 0.8597, 0.25, 0.5735], ["H", "4f", 0.0416, 0.5577, 0.6143], ["H", "4f", 0.2255, 0.0617, 0.745], ["H", "4f", 0.2756, 0.1213, 0.0838], ["H", "4f", 0.2988, 0.0632, 0.5215], ["H", "4f", 0.4785, 0.5628, 0.6494], ["O", "2e", 0.1881, 0.25, 0.3107], ["N", "2e", 0.8906, 0.25, 0.1406], ["S", "2e", 0.575, 0.25, 0.9117], ["S", "2e", 0.9848, 0.25, 0.9166]], "relaxed_in": "r²SCAN+rVV10", "starting_structure": "a measured one from the Crystallography Open Database"}, "ground_state": {"method": "r²SCAN+rVV10", "program": "dft", "energy_above_hull_meV_per_atom": 122, "magnetic_order": "none"}, "notes_on_the_results": {"notes": ["Every transition is moved up by 0.85 eV, which makes the least direct gap 3.84 eV, as in HSE06. The band gap in HSE06 is 3.77 eV, and without phonons nothing is absorbed between the two.", "The transition across r²SCAN+rVV10's least direct gap, at a point near k = (0.5, 0.27, −0.5), is forbidden or nearly so: its Kane energy 2|p|²/m is under 0.01 eV. The first transition at that point whose mean Kane energy is 1 eV or more lies 0.78 eV higher. But absorption is strong just above that gap, so the transition across the least direct gap doesn't describe the edge.", "Some polarisation reaches 1 per μm at 3.84 eV, and at 4.44 eV all of them do, a spread of 0.60 eV. The first polarisation lies along a and the last at 4° from c, 68° apart.", "Up to 11 eV, the mean ε₂, smoothed by 0.1 eV, has 5 peaks, of which the lowest in energy and the most prominent are 1.8 at 4.0 eV, 2.6 at 4.7 eV, 1.1 at 5.6 eV and 1.6 at 6.9 eV.", "The remaining notes are on the crystal's structure and ground state.", "Its volume ends 7% smaller than in the measured structure from which it began. The calculation leaves out thermal and zero-point expansion."]}, "run_times": {"this_property": ["HSE06 single point with band energies (52 atoms, 24 k-points, bands at 8 k-points): 24 s on 32 vCPUs (AMD EPYC).", "r²SCAN+rVV10 single point with independent-particle optics (52 atoms, 36 k-points, 18-point k-mesh for the optics, 193 bands, k·p interpolation between the k-points): 25 s on 16 vCPUs (AMD EPYC).", "r²SCAN+rVV10 single point with independent-particle optics (52 atoms, 36 k-points, 1 k-point for the optics, 72 empty bands): 20 s on 16 vCPUs (AMD EPYC).", "Together these used 25 vCPU-minutes."]}}